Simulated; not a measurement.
{"formula": "Gd2Cu2O2SeS", "space_group": "P4mm", "property": "Bader charges", "method": {"name": "r²SCAN, with Bader's analysis of the density", "program": "our DFT code", "known_error": "In our tests on over 100 crystals, our DFT code's and VASP's mean charges of an element differed by 0.01 e in the median, and by about 0.3 e at most, in perchlorates, where our DFT code's match a calculation with all the electrons."}, "notes": ["A Bader charge is not an oxidation state: in a salt it's usually smaller, and in an alloy it also counts how the atoms share the space.", "Our own script averages the atoms' charges, and gives any maximum of the density on a bond between two like atoms of a non-metal or metalloid to those atoms.", "The remaining notes are on the crystal's structure and ground state.", "The gap in r²SCAN is typically 20 to 30% too narrow, by our tests.", "r²SCAN can choose the wrong magnetic order, or give one to a crystal that really has none."], "caution": "The crystal's structure or ground state is in some doubt; see the notes after the results.", "values": {"mean_charges_e": {"Gd": 2.07, "Cu": 0.39, "O": -1.35, "Se": -1.08, "S": -1.13}, "mean_basin_volumes_Å3": {"Gd": 15.3, "Cu": 12.8, "O": 12.2, "Se": 26.1, "S": 22.0}}, "structure": {"cell": {"a": 3.876, "c": 8.567}, "sites": [["Gd", "1a", 0, 0, 0], ["Gd", "1b", 0.5, 0.5, 0.2728], ["Cu", "2c", 0.5, 0, 0.6579], ["O", "2c", 0.5, 0, 0.1363], ["Se", "1a", 0, 0, 0.4673], ["S", "1b", 0.5, 0.5, 0.8157]], "relaxed_in": "r²SCAN", "starting_structure": "a calculated one from the Open Quantum Materials Database"}, "ground_state": {"method": "r²SCAN", "program": "our DFT code", "energy_above_hull_meV_per_atom": 22, "magnetic_order": "ferrimagnetic", "kind_of_order_is_decided_in_this_method": false}, "notes_on_the_results": {"notes": ["The remaining notes are on the crystal's structure and ground state.", "The magnetic order is undecided, since the lowest states are too close to rank with confidence. Its opposed Gd moments are equal, as in an antiferromagnet, and it counts as ferrimagnetic only because no symmetry relates their sites."]}, "run_times": {"this_property": ["Our DFT code, r²SCAN single point with Bader charges (8 atoms, 392 k-points, spin-polarised): 37 s on 4 vCPUs (AMD EPYC)."]}}